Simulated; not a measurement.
{"formula": "Cd3BeS4", "space_group": "I-42m", "property": "lattice thermal conductivity", "of": {"temperature_K": 600}, "method": {"name": "the phonons' Boltzmann equation with three-phonon, four-phonon and isotope scattering, and wave-like tunnelling between branches, on forces from r²SCAN", "program": "The DFT code, phono3py 4.13 and FourPhonon 1.3, with our own scripts for the force constants", "known_error": "In our tests near 300 K, some in PBEsol, crystals that were too anharmonic for this method or had imaginary modes came out at 0.3 to 4 times the measured value."}, "notes": ["Cd and Be are ordered here on sites with like surroundings, over which a real sample may mix them at random. The conductivity is the ordered model's. Scattering by disorder is left out, so the disordered alloy's may be several times lower, above all where it mixes unlike masses.", "An element's sites are numbered in the order in which the structure lists them.", "Wavevectors q are in the reciprocal axes of the conventional cell.", "The remaining notes are on the crystal's structure and ground state.", "The gap in r²SCAN is typically 20 to 30% too narrow, by our tests."], "caution": "Some of these results are doubtful; see the notes after them.", "values": {"conductivity_W_per_m_K": null}, "structure": {"cell": {"a": 5.634, "c": 11.119}, "sites": [["Cd", "2a", 0, 0, 0], ["Cd", "4d", 0, 0.5, 0.25], ["Be", "2b", 0, 0, 0.5], ["S", "8i", 0.2186, 0.2186, 0.3887]], "relaxed_in": "r²SCAN", "starting_structure": "a calculated one from the Alexandria database"}, "ground_state": {"method": "r²SCAN", "program": "dft", "energy_above_hull_meV_per_atom": 32, "magnetic_order": "none"}, "notes_on_the_results": {"notes": ["The conductivity isn't settled, since in displacements as large as thermal motion's at 600 K the cubic forces are 30.2% of the harmonic ones, and we trust force constants of the lattice at rest only up to 30%. Its phonons' widths are on average 3.3% of their frequencies. The fitted force constants give no imaginary phonon.", "The solution itself came to 2.76 W/(m K), as a mean over directions. That and the figures below may be far off, and count as no values. In our tests, crystals that were too anharmonic mostly came out at 0.4 to 0.9 times their measured conductivities, but CuI at 4 times. The force constants were fitted to the forces in 140 randomly displaced supercells, with Born charges found by perturbation theory with r²SCAN.", "By direction, the solution came to 2.89 W/(m K) in the plane of a and b, and 2.52 along c.", "The heat capacity is 1.82 MJ/(m³ K). In displacements as large as classical thermal motion's, the cubic forces are 30% of the harmonic ones. The strongest bonds set that figure, which says little of a loosely held atom. Over all the modes, most of which carry little heat, the phonons' widths are on average 3.3% of their frequencies, and would be 2.1% without four-phonon scattering. Four-phonon collisions make 24% of the scattering of those that carry the heat.", "Half of the heat is carried by phonons below 35 cm⁻¹, and nine tenths below 79, in a spectrum that reaches 517 and whose widest gap runs from 331 to 470. Half is carried by free paths of over 59 nm, in modes that hold 0.43% of the heat capacity. Half is carried by phonons that are faster than 2.2 km/s, and half by those that live longer than 23 ps. These medians follow whichever modes still carry the heat, so more scattering can raise them.", "By frequency, 18% of the heat is carried below 20 cm⁻¹, and from there, in steps of 10 cm⁻¹, the shares are 27, 17, 13, 8, 4, 4, 3 and 2%, with 4% above 100. By branch, counted from the lowest at each wavevector, the first 6 carry 29, 26, 26, 2, 3 and 5%, and the other 18 together 8%.", "These are the 8 modes with the largest shares of the heat on this mesh of 1,210 wavevectors, each with its number of equivalent wavevectors, its frequency, speed and lifetime, and their joint share: branch 3 at q = (1/11, 0, 0), ×4, 24 cm⁻¹, 4.4 km/s, 78 ps, 7.8%; branch 2 at q = (1/11, 0, 0), ×4, 14 cm⁻¹, 2.6 km/s, 130 ps, 4.6%; branch 3 at q = (1/11, 0, 1/5), ×8, 38 cm⁻¹, 4.3 km/s, 24 ps, 4.4%; branch 1 at q = (1/11, 0, 0), ×4, 13 cm⁻¹, 2.4 km/s, 110 ps, 3.3%; branch 3 at q = (0, 0, 1/5), ×2, 26 cm⁻¹, 4.2 km/s, 58 ps, 3.1%; branch 1 at q = (1/11, 0, 1/5), ×8, 15 cm⁻¹, 1.8 km/s, 100 ps, 3.1%; branch 3 at q = (1/11, 1/11, 0), ×4, 35 cm⁻¹, 4.4 km/s, 29 ps, 2.5%; branch 3 at q = (1/11, 1/11, 1/5), ×8, 48 cm⁻¹, 4.3 km/s, 14 ps, 2.2%. The modes nearest Γ also stand for the longer waves that the mesh misses, so their shares, and those of the lowest frequencies, depend on the mesh. The four-phonon rates are sampled at random, so the lifetime and share of a mode that is scattered mostly that way can be far off.", "It would be 38% higher without four-phonon scattering, 1% higher with one isotope of each element, and the same by relaxation times, which treat every collision as resisting the flow. Tunnelling between modes gives 5% of it, or 0.15 W/(m K), which is left out of the shares of the heat above. Our own correction for the longest sound waves, which phono3py's mesh samples poorly, gives 15% of the conductivity. In grains of 100 nm, whose walls scatter every phonon, it is 1.67 W/(m K), or 61% as much. Of the heat in those grains, tunnelling aside, half is carried below 45 cm⁻¹ and nine tenths below 91, and the lowest three branches carry 71%. With the bulk crystal's tunnelling, the conductivity within such a grain is 1.76 W/(m K) along a, 1.76 along b and 1.48 along c. Tunnelling isn't calculated again for the mean values without four-phonon scattering, with one isotope of each element and in grains, but is held at 0.15 W/(m K).", "By the fitted force constants, the lowest optical mode at Γ is 63 cm⁻¹, moving the atoms mostly perpendicular to c, with 86% of its kinetic energy on Cd (49% on Cd1 and 37% on Cd2) and 14% on S; and the lowest mode of the waves that double the cell, at q = (1/2, 1/2, 0), is 44 cm⁻¹, with 82% of its kinetic energy on Cd (44% on Cd2 and 39% on Cd1) and 18% on S.", "A separate calculation of its harmonic spectrum, by frozen waves, found no imaginary mode at its own wavevectors."]}, "run_times": {"this_property": ["Drawing of randomly displaced supercells: 1 s on 4 vCPUs (AMD EPYC).", "r²SCAN single point, 54 runs: from 9 s (40 atoms, 2×2×2 k-mesh) to 19 s (40 atoms, 12 k-points) on 16 vCPUs (AMD EPYC), summing to 11 min.", "r²SCAN single point, 90 runs: from 10 s (24 atoms, 12 k-points) to 44 s (40 atoms, 6 k-points) on 4 vCPUs (AMD EPYC), summing to 32 min.", "r²SCAN DFPT permittivity and Born charges with their ground state (8 atoms, 5×5×5 k-mesh, further k-points of its own for the field's response): 15 s on 16 vCPUs (AMD EPYC).", "phono3py and FourPhonon, phonon Boltzmann transport with three-phonon scattering and randomly sampled four-phonon processes, after a fit of force constants to given forces (8 atoms, 1,210 three-phonon q-points): 2.5 min on 16 vCPUs (AMD EPYC).", "Together these used 5.8 vCPU-hours."]}}